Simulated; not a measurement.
{"formula": "Rb2Hf3OF12", "space_group": "R-3m", "property": "lattice thermal conductivity", "of": {"temperature_K": 600}, "method": {"name": "the phonons' Boltzmann equation with three-phonon, four-phonon and isotope scattering, and wave-like tunnelling between branches, on forces from r²SCAN", "program": "The DFT code, phono3py 4.13 and FourPhonon 1.3, with our own scripts for the force constants", "known_error": "In our test of r²SCAN near 300 K on 7 crystals with such strongly damped phonons, it was typically a factor of 1.4 from the measured value, and mostly too low."}, "notes": ["The conductivity is a mean over directions, for the perfect lattice as it is at 0 K, whether or not that survives to this temperature.", "The force constants were fitted to the forces in 40 randomly displaced supercells, with Born charges found by perturbation theory with r²SCAN.", "The strongest bonds set the cubic forces' share, which says little of a loosely held atom.", "The carriers' medians are weighted by the heat that each mode carries, and that of the free path needn't be the product of the other two. These medians follow whichever modes still carry the heat, so more scattering can raise them.", "Branches are counted from the lowest at each wavevector.", "The phonons' mesh has 225 wavevectors, and a listed mode's share of the heat is that of all its equivalent wavevectors together. The modes nearest Γ also stand for the longer waves that the mesh misses, so their shares, and those of the lowest frequencies, depend on the mesh. The four-phonon rates are sampled at random, so the lifetime and share of a mode that is scattered mostly that way can be far off.", "Tunnelling between branches is in the conductivity, and is left out of the shares of the heat and of the medians.", "An element's sites are numbered in the order in which the structure lists them.", "Wavevectors q are in the reciprocal axes of the conventional cell.", "The values leave out spin–orbit coupling.", "The remaining notes are on the crystal's structure and ground state.", "The gap of a halide in r²SCAN is typically 25 to 35% too narrow, by our tests."], "caution": "Some of these results are doubtful; see the notes after them.", "values": {"conductivity_W_per_m_K": 0.86, "conductivity_by_axis_W_per_m_K": {"a": 1.0, "b": 1.0, "c": 0.58}, "isotopically_pure_conductivity_W_per_m_K": 0.86, "conductivity_in_100_nm_grains_W_per_m_K": 0.83, "conductivity_by_axis_within_one_100_nm_grain_W_per_m_K": {"a": 0.97, "b": 0.97, "c": 0.56}, "frequency_below_which_heat_is_carried_in_100_nm_grains_cm-1": {"50%": 50, "90%": 192}, "percent_of_heat_by_the_lowest_three_branches_in_100_nm_grains": 47, "lattice_thermal_diffusivity_mm2_per_s": 0.31, "isochoric_heat_capacity_MJ_per_m3_K": 2.79, "heat_carriers": {"median_free_path_nm": 5.4, "median_speed_km_per_s": 2.0, "median_lifetime_ps": 2.6, "percent_of_heat_capacity_that_carries_half_the_heat": 0.67}, "frequency_below_which_heat_is_carried_cm-1": {"50%": 49, "90%": 170}, "percent_of_heat_by_frequency_cm-1": {"0 to 50": 53, "50 to 100": 29, "100 to 150": 6, "150 to 200": 3, "200 to 250": 1, "250 to 300": 1, "300 to 350": 1, "over 350": 5}, "percent_of_heat_by_branch": {"1": 17, "2": 27, "3": 6, "4": 5, "5": 5, "6": 2, "7 to 108": 38}, "modes_that_carry_the_most_heat": [{"branch": 2, "at": "q = (1/5, 0, 0)", "equivalent_wavevectors": 6, "frequency_cm-1": 28, "speed_km_per_s": 2.5, "lifetime_ps": 7.5, "percent_of_heat": 5.7}, {"branch": 2, "at": "q = (0, 1/5, 1/3)", "equivalent_wavevectors": 6, "frequency_cm-1": 29, "speed_km_per_s": 2.4, "lifetime_ps": 8.7, "percent_of_heat": 5.4}, {"branch": 2, "at": "q = (1/5, 0, 1/3)", "equivalent_wavevectors": 6, "frequency_cm-1": 29, "speed_km_per_s": 2.5, "lifetime_ps": 5.5, "percent_of_heat": 3.6}, {"branch": 2, "at": "q = (0, 1/5, 2/3)", "equivalent_wavevectors": 6, "frequency_cm-1": 31, "speed_km_per_s": 2.3, "lifetime_ps": 7.5, "percent_of_heat": 3.2}, {"branch": 1, "at": "q = (1/5, 0, 0)", "equivalent_wavevectors": 6, "frequency_cm-1": 20, "speed_km_per_s": 2.1, "lifetime_ps": 5.6, "percent_of_heat": 3.0}, {"branch": 1, "at": "q = (0, 1/5, 1/3)", "equivalent_wavevectors": 6, "frequency_cm-1": 22, "speed_km_per_s": 2.0, "lifetime_ps": 6.1, "percent_of_heat": 2.6}, {"branch": 3, "at": "q = (0, 0, 1/3)", "equivalent_wavevectors": 2, "frequency_cm-1": 13, "speed_km_per_s": 3.4, "lifetime_ps": 15, "percent_of_heat": 2.1}, {"branch": 4, "at": "q = (0, 1/5, 1/3)", "equivalent_wavevectors": 6, "frequency_cm-1": 49, "speed_km_per_s": 3.1, "lifetime_ps": 1.9, "percent_of_heat": 2.0}], "heat_capacity_weighted_anharmonic_linewidth_percent_of_frequency": 7.0, "cubic_forces_at_classical_thermal_displacements_percent_of_harmonic": 22, "four_phonon_percent_of_heat_carrying_phonons_scattering": 16, "tunnelling_percent_of_conductivity": 55}, "structure": {"cell": {"a": 7.692, "c": 29.828}, "sites": [["Rb", "3a", 0, 0, 0], ["Rb", "3b", 0, 0, 0.5], ["Rb", "6c", 0, 0, 0.1376], ["Hf", "18h", 0.151, 0.849, 0.2734], ["O", "6c", 0, 0, 0.2878], ["F", "18f", 0.3515, 0, 0], ["F", "18h", 0.1119, 0.8881, 0.5951], ["F", "18h", 0.1442, 0.8558, 0.2071], ["F", "18h", 0.1635, 0.8365, 0.9261]], "relaxed_in": "r²SCAN", "starting_structure": "a measured one from the Crystallography Open Database"}, "ground_state": {"method": "r²SCAN", "program": "dft", "energy_above_hull_meV_per_atom": 0, "magnetic_order": "none"}, "notes_on_the_results": {"notes": ["The conductivity would be 13% higher without four-phonon scattering, and unchanged in the relaxation-time approximation.", "Our own correction for the longest sound waves, which phono3py's mesh samples poorly, gives 5% of the conductivity.", "The grains' walls are taken to scatter every phonon. The conductivity in grains includes 0.48 W/(m K) of tunnelling, which was calculated again with the walls' scattering added to the modes' widths. The values by axis within one grain include tunnelling.", "Tunnelling isn't calculated again for the mean values without four-phonon scattering and with one isotope of each element, but is held at 0.48 W/(m K).", "By the fitted force constants, the lowest optical mode at Γ is 47 cm⁻¹, moving the atoms mostly along c, with 93% of its kinetic energy on Rb (91% on Rb1); and the lowest mode of the waves that double the cell, at q = (0, 0, 3/2), is 24 cm⁻¹, moving the atoms mostly perpendicular to c, with 65% of its kinetic energy on Hf and 27% on F. Under 40 cm⁻¹ the fit can be off by tens of cm⁻¹, and can hide a weak instability. A mode can be low because its atoms are heavy, so these shares needn't show which atom is held most loosely.", "At 600 K its phonons are strongly damped. Heat then also shifts their frequencies, which is left out, and can change the value by a third or more.", "A separate calculation of its harmonic spectrum, by frozen waves, found no imaginary mode at its own wavevectors."]}, "run_times": {"this_property": ["Drawing of randomly displaced supercells: 3 s on 4 vCPUs (AMD EPYC).", "r²SCAN single point, 44 runs: from 10 s (108 atoms, 2 k-points) to 85 s (180 atoms, 6 k-points) on 16 vCPUs (AMD EPYC), summing to 20 min.", "r²SCAN DFPT permittivity and Born charges with their ground state (36 atoms, 25 k-points, further k-points of its own for the field's response): 28 s on 16 vCPUs (AMD EPYC).", "phono3py and FourPhonon, phonon Boltzmann transport with three-phonon scattering and randomly sampled four-phonon processes, after a fit of force constants to given forces (36 atoms, 225 three-phonon q-points): 6.8 min on 16 vCPUs (AMD EPYC).", "Together these used 7.2 vCPU-hours."]}}